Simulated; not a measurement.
{"series": "Guests put into the same voids of amorphous Ni₆₀Nb₄₀, in which only the guest changes", "guest": "Mo", "host": "amorphous Ni₆₀Nb₄₀", "what": "One extra Mo atom, put in turn into each cell's roomiest void and the roomiest that lies 4.5 Å or more from that, and the lowest way that was found out of the place in which it comes to rest. That can be the site of a host atom, which it has pushed away. These are single hops, often uphill or with neighbours moving too, and not a path across the film.", "method": "Plane-wave PAW DFT in our DFT code, in neutral cells at the host's own lattice, with a Gaussian smearing of 0.1 eV and no vibrational terms. r²SCAN relaxed the atoms to about 0.025 eV/Å, and ran climbing-image elastic bands to 0.06, at the one k-point (¼, ¼, ¼) and without the program's default test that a top has only one unstable direction. Its energies are single points with a search for lower electronic states, on a shifted 2×2×2 mesh, with a smooth cutoff centred on 510 eV, and are extrapolated to no smearing. PBEsol and RPBE have the same structures, scaled to the host's volume in that functional, with no relaxation or search of their own, so a very low barrier can come out negative. They start from r²SCAN's state, or for a foreign guest from V to Ni afresh, with a moment on it.", "search": "The learned potential PET-MAD-S 1.6 let the guest fall, up to six times, to any lower state that it found within 2 Å or behind a barrier under 0.3 eV. It then pulled it in up to 16 directions until it rested in a well 2 Å or more away, and relaxed up to six of those paths. r²SCAN ran up to four of the lowest. From r²SCAN's start, another learned potential then made bands to up to 32 points around the guest, and r²SCAN ran up to three of the lowest. Where r²SCAN met a lower start, both searches proposed again from there, for up to six rounds in all. r²SCAN's lowest band from the last start that moves the guest 1.8 Å or more is given, with any that ends in a well preferred.", "definitions": "The solution energy is the cell's with the guest, less the host's and that of an atom of the guest's element. Where the host relaxed to a lower state once the guest was taken out, that state is the reference (host_settled_by_eV). The barrier is the path's top over its start, and the top over the element is the sum of those two. Any settling of the glass along the path counts in its top and end. An element's reference is its crystal, relaxed in each functional: body-centred cubic Mo. A rate is (kT/h) exp(−barrier/kT), with that prefactor assumed, for a guest that is already at the start. It ignores the hop back, and so is no rate of diffusion. Neighbours lie within 0.45 Å of the sum of the two covalent radii. Charges and volumes are Bader's, and are null where the program warned of unstable basins at or beside the guest, and for Be, whose charges proved erratic. Moments are Hirshfeld's, and in a host that is otherwise no magnet a small one on the cell alone may be an artefact. atoms_near lists those within 3.6 Å of the guest, by their x, y and z from it in Å. band is at the one k-point, and gives each image's distance of the guest from its start in Å, and its energy in eV. Of the other bands, an unfinished one was usually stopped as too high, so its top is no saddle, and one to no well ends under 0.05 eV below its top. band's_warnings are the program's own codes. estimated_change_at_a_relaxed_volume_eV comes from the pressures and the bulk modulus, and isn't included in any value.", "lab_check": "This missed its check. In 16 scored cases in glasses of metals alone, the main method's mean barrier was on average 48% from the measured activation energy of diffusion (Hahn et al., 1987; Dörner and Mehrer, 1991; Sharma et al., 1994; Faupel et al., 2003; Rigoni et al., 2024), and too low in all, where our mark was 20%. So these single hops' barriers and rates shouldn't be taken for those of long-range diffusion. Changes between guests in one glass were off by a mean of 0.18 eV, or 65% of their measured size, and 8 of the 8 over 0.3 eV had the right sign. Ag's mean barrier in CuZr was 32% over a doubtful measurement that we had set aside beforehand. No solution energy was checked.", "known_errors": "Sites differ, so in nitrides and carbides a case's mean solution energy has a standard error of about 0.24 eV (34% of its typical size), and its mean barrier one of 0.23 eV (18%). In other hosts those are 0.16 eV (26%) and 0.18 eV (16%). A missed path leaves a barrier too high, and a missed site leaves a solution energy too high and usually its barrier too low. A settling of the glass that no run exposed counts as binding, and leaves a solution energy too low. The later rounds of the search lowered the first round's top by over 0.1 eV in 161 of 791 voids. In 5% of hops the motion across the top is chiefly the host's, so the barrier of the guest's own step may differ. In 15 cases, a search twice as hard from another seed moved 90 solution energies by a mean of 0.24 eV (31% of their mean size): 22 down and 14 up by over 0.1 eV, and at worst by 2.0. It moved 88 barriers by a mean of 0.29 eV (22% of their mean size): 22 down and 24 up by over 0.1 eV, and at worst by 2.5. It moved those 15 cases' mean barriers by a mean of 0.16 eV (12% of their mean size). Going from the one k-point to the mesh moved 1309 barriers of voids and vacancies by a mean of 0.05 eV (5% of their mean size), and a 3×3×3 mesh then moved 16 voids' barriers by a mean of 0.02 eV (1% of their mean size). VASP's r²SCAN, on the same structures, differed from 23 barriers by a mean of 0.005 eV (0.5% of their mean size). The test of a top's order left 13 voids' barriers unchanged, 12 of them in metallic glasses. Three more, in trial cells of nitrides, gave no comparison, as the repeat found a lower start. No larger cell was tried.", "the_host": {"cells": "3 periodic cells with no surface, chosen from four or five for a low energy and no strong Bragg peak, though so small a cell can be partly ordered or demixed. Learned potentials quenched them from the melt (NEP89, under 1 GPa, at about 1, 2 and 6 K/ps). The learned PET-MAD-S 1.6 annealed each briefly and kept whichever of 580 or more local disturbances, swaps of unlike atoms among them, lowered it, and r²SCAN relaxed it to about zero stress. Such a glass can still settle further, and a deposited film can be more porous, less pure or crystalline.", "atoms_in_a_cell": {"Nb": 40, "Ni": 60}, "in_r²SCAN_without_spin": {"density_g_cm3": 8.9, "one_cell's_rough_bulk_modulus_GPa": 210, "states_at_the_Fermi_level_per_eV_and_atom": 0.9, "mean_Bader_charges_e": {"Nb": 0.94, "Ni": -0.62}}}, "over_the_voids": {"solution_energy_eV": {"count": 6, "mean": {"RPBE": 0.77}, "r²SCAN's_range": [0.03, 1.58], "r²SCAN's_standard_error": 0.22, "methods'_agreement_beyond_0.05_eV": {"on_each_member's_sign": {"agree": 5, "disagree": 0, "too_close_to_tell": 1}, "on_each_pair's_order": {"agree": 15, "disagree": 0}}}, "barrier_eV": {"count": 6, "mean": {"r²SCAN": 1.6, "PBEsol": 1.59, "RPBE": 1.48}, "r²SCAN's_range": [0.94, 2.49], "r²SCAN's_standard_error": 0.22, "methods'_agreement_beyond_0.05_eV": {"on_each_member's_sign": {"agree": 6, "disagree": 0}, "on_each_pair's_order": {"agree": 14, "disagree": 0, "too_close_to_tell": 1}}}, "top_over_the_element_eV": {"count": 6, "mean": {"r²SCAN": 2.41, "PBEsol": 2.4, "RPBE": 2.26}, "r²SCAN's_range": [1.66, 2.98], "r²SCAN's_standard_error": 0.21, "methods'_agreement_beyond_0.05_eV": {"on_each_member's_sign": {"agree": 6, "disagree": 0}, "on_each_pair's_order": {"agree": 14, "disagree": 0, "too_close_to_tell": 1}}}}, "voids": [{"cell": 1, "took_the_site_of_a_host_atom": "Ni", "barrier_eV": {"PBEsol": 1.56, "RPBE": 1.4}, "end_over_start_eV": {"PBEsol": 0.69, "RPBE": 0.62}, "log10_of_the_hop's_rate_per_s": {"100 °C": {"r²SCAN": -8.3, "PBEsol": -8.2, "RPBE": -6.1, "spread": 2.2}, "400 °C": {"r²SCAN": 1.4, "PBEsol": 1.5, "RPBE": 2.6, "spread": 1.2}}, "in_r²SCAN": {"start's_distance_from_the_void_Å": 1.6, "at_the_start": {"neighbours": {"Nb": {"count": 8, "shortest_Å": 2.65, "mean_Å": 2.86}, "Ni": {"count": 5, "shortest_Å": 2.44, "mean_Å": 2.69}}, "charge_e": -0.26, "volume_Å³": 16.6, "moment_μB": 0.0}, "host_atoms_displaced_over_1_Å_at_the_start": {"Nb": 1, "Ni": 5}, "rise_in_the_cell's_pressure_on_insertion_GPa": 2.8, "estimated_change_at_a_relaxed_volume_eV": {"solution_energy": -0.15, "barrier": -0.07}, "at_the_top": {"neighbours": {"Nb": {"count": 7, "shortest_Å": 2.56, "mean_Å": 2.97}, "Ni": {"count": 5, "shortest_Å": 2.37, "mean_Å": 2.55}}, "charge_e": 0.03, "volume_Å³": 16.4, "moment_μB": 0.0}, "moving_most_across_the_top": "Ni, 2.4 Å from the guest", "at_the_end": {"neighbours": {"Nb": {"count": 7, "shortest_Å": 2.61, "mean_Å": 2.91}, "Ni": {"count": 5, "shortest_Å": 2.46, "mean_Å": 2.57}}, "charge_e": -0.09, "volume_Å³": 16.1, "moment_μB": 0.0}, "jump_Å": 2.27, "neighbours_left_behind": 6, "other_atoms_that_moved_over_1_Å": ["Ni 2.3", "Ni 1.7", "Nb 1.7", "Nb 1.2"], "band": [[0.0, 0.0], [0.1, 0.13], [0.1, 0.51], [0.1, 0.59], [0.3, 0.43], [0.7, 0.88], [1.4, 1.27], [1.9, 1.4], [2.0, 1.59], [2.2, 1.09], [2.3, 0.64]], "other_bands'_tops_eV": ["2.25", "2.33", "2.08 (unfinished)", "2.15 (unfinished)", "2.46 (unfinished)"], "moved_with_spin": false, "rise_in_the_cell's_pressure_from_start_to_top_GPa": 0.54}}, {"cell": 1, "took_the_site_of_a_host_atom": "Ni", "doubts": ["Some of these results are doubtful; see the notes after them."], "solution_energy_eV": {"r²SCAN": 0.72, "PBEsol": 0.72, "RPBE": 0.68}, "barrier_eV": {"r²SCAN": 0.94, "PBEsol": 0.86, "RPBE": 0.81}, "top_over_the_element_eV": {"r²SCAN": 1.66, "PBEsol": 1.58, "RPBE": 1.49}, "end_over_start_eV": {"r²SCAN": 0.95, "PBEsol": 0.86, "RPBE": 0.8}, "log10_of_the_hop's_rate_per_s": {"100 °C": {"r²SCAN": 0.2, "PBEsol": 1.3, "RPBE": 1.9, "spread": 1.7}, "400 °C": {"r²SCAN": 6.1, "PBEsol": 6.7, "RPBE": 7.1, "spread": 1.0}}, "in_r²SCAN": {"start's_distance_from_the_void_Å": 1.2, "at_the_start": {"neighbours": {"Nb": {"count": 6, "shortest_Å": 2.49, "mean_Å": 3.03}, "Ni": {"count": 7, "shortest_Å": 2.4, "mean_Å": 2.6}}, "charge_e": 0.24, "volume_Å³": 15.2, "moment_μB": 0.0}, "host_atoms_displaced_over_1_Å_at_the_start": {"Ni": 2}, "rise_in_the_cell's_pressure_on_insertion_GPa": 2.62, "estimated_change_at_a_relaxed_volume_eV": {"solution_energy": -0.14, "barrier": -0.01}, "at_the_top": {"neighbours": {"Nb": {"count": 6, "shortest_Å": 2.59, "mean_Å": 2.91}, "Ni": {"count": 7, "shortest_Å": 2.37, "mean_Å": 2.7}}, "charge_e": 0.1, "volume_Å³": 15.8, "moment_μB": 0.0}, "moving_most_across_the_top": "the guest", "at_the_end": {"neighbours": {"Nb": {"count": 6, "shortest_Å": 2.58, "mean_Å": 2.79}, "Ni": {"count": 7, "shortest_Å": 2.36, "mean_Å": 2.7}}, "charge_e": -0.03, "volume_Å³": 15.8, "moment_μB": 0.0}, "jump_Å": 2.19, "neighbours_left_behind": 7, "other_atoms_that_moved_over_1_Å": ["Ni 2.3", "Ni 1.9", "Ni 1.1"], "band": [[0.0, 0.0], [0.4, 0.64], [0.9, 0.87], [1.3, 0.53], [1.7, 0.19], [1.7, 0.23], [1.7, 0.39], [1.8, 0.63], [1.8, 0.87], [2.0, 0.95], [2.2, 0.86]], "other_bands'_tops_eV": ["0.95", "1.09 (to no well)", "1.72 (unfinished)", "1.83 (unfinished)"], "proposed_paths_that_gave_no_band": 1, "moved_with_spin": false, "rise_in_the_cell's_pressure_from_start_to_top_GPa": 0.07}, "notes_on_the_results": {"doubts": ["The end lies under 0.05 eV below the top, on the band or in the single points, so the guest may fall straight back."]}}, {"cell": 2, "took_the_site_of_a_host_atom": "Nb", "solution_energy_eV": {"r²SCAN": 1.58, "PBEsol": 1.51, "RPBE": 1.35}, "barrier_eV": {"r²SCAN": 1.4, "PBEsol": 1.45, "RPBE": 1.4}, "top_over_the_element_eV": {"r²SCAN": 2.98, "PBEsol": 2.96, "RPBE": 2.75}, "end_over_start_eV": {"r²SCAN": -0.13, "PBEsol": -0.12, "RPBE": -0.06}, "log10_of_the_hop's_rate_per_s": {"100 °C": {"r²SCAN": -6.0, "PBEsol": -6.7, "RPBE": -6.0, "spread": 0.7}, "400 °C": {"r²SCAN": 2.7, "PBEsol": 2.3, "RPBE": 2.7, "spread": 0.4}}, "in_r²SCAN": {"start's_distance_from_the_void_Å": 1.4, "at_the_start": {"neighbours": {"Nb": {"count": 6, "shortest_Å": 2.6, "mean_Å": 2.71}, "Ni": {"count": 7, "shortest_Å": 2.49, "mean_Å": 2.8}}, "charge_e": -0.24, "volume_Å³": 16.2, "moment_μB": 0.0}, "host_atoms_displaced_over_1_Å_at_the_start": {"Nb": 1, "Ni": 1}, "rise_in_the_cell's_pressure_on_insertion_GPa": 2.58, "estimated_change_at_a_relaxed_volume_eV": {"solution_energy": -0.14, "barrier": -0.07}, "at_the_top": {"neighbours": {"Nb": {"count": 6, "shortest_Å": 2.5, "mean_Å": 2.9}, "Ni": {"count": 7, "shortest_Å": 2.28, "mean_Å": 2.76}}, "charge_e": 0.04, "volume_Å³": 16.3, "moment_μB": 0.0}, "moving_most_across_the_top": "the guest", "at_the_end": {"neighbours": {"Nb": {"count": 5, "shortest_Å": 2.37, "mean_Å": 2.84}, "Ni": {"count": 8, "shortest_Å": 2.46, "mean_Å": 2.67}}, "charge_e": 0.13, "volume_Å³": 14.9, "moment_μB": 0.0}, "jump_Å": 2.87, "neighbours_left_behind": 7, "other_atoms_that_moved_over_1_Å": ["Nb 1.8", "Nb 1.6", "Ni 1.6", "Ni 1.2"], "band": [[0.0, 0.0], [0.1, 0.15], [0.2, 0.58], [0.5, 0.85], [0.7, 1.01], [1.0, 1.07], [1.5], [2.1, 0.95], [2.6, 0.13], [2.9, -0.21]], "other_bands'_tops_eV": ["1.31", "1.37", "1.50", "1.73 (unfinished)"], "moved_with_spin": false, "rise_in_the_cell's_pressure_from_start_to_top_GPa": 0.62}}, {"cell": 2, "took_the_site_of_a_host_atom": "Ni", "solution_energy_eV": {"r²SCAN": 0.84, "PBEsol": 0.92, "RPBE": 0.95}, "barrier_eV": {"PBEsol": 1.81, "RPBE": 1.66}, "top_over_the_element_eV": {"r²SCAN": 2.73, "PBEsol": 2.73, "RPBE": 2.61}, "end_over_start_eV": {"r²SCAN": 0.91, "PBEsol": 0.83, "RPBE": 0.77}, "log10_of_the_hop's_rate_per_s": {"100 °C": {"r²SCAN": -12.6, "PBEsol": -11.6, "RPBE": -9.6, "spread": 3.0}, "400 °C": {"r²SCAN": -1.0, "PBEsol": -0.4, "RPBE": 0.7, "spread": 1.7}}, "in_r²SCAN": {"start's_distance_from_the_void_Å": 2.7, "at_the_start": {"neighbours": {"Nb": {"count": 6, "shortest_Å": 2.82, "mean_Å": 3.12}, "Ni": {"count": 8, "shortest_Å": 2.33, "mean_Å": 2.54}}, "charge_e": 0.44, "volume_Å³": 14.4, "moment_μB": 0.0}, "host_atoms_displaced_over_1_Å_at_the_start": {"Nb": 2, "Ni": 6}, "rise_in_the_cell's_pressure_on_insertion_GPa": 3.03, "estimated_change_at_a_relaxed_volume_eV": {"solution_energy": -0.19, "barrier": -0.03}, "at_the_top": {"neighbours": {"Nb": {"count": 4, "shortest_Å": 2.5, "mean_Å": 2.78}, "Ni": {"count": 7, "shortest_Å": 2.36, "mean_Å": 2.53}}, "charge_e": 0.17, "volume_Å³": 15.1, "moment_μB": 0.0}, "moving_most_across_the_top": "Ni, 2.4 Å from the guest", "at_the_end": {"neighbours": {"Nb": {"count": 5, "shortest_Å": 2.6, "mean_Å": 2.92}, "Ni": {"count": 9, "shortest_Å": 2.61, "mean_Å": 2.73}}, "charge_e": 0.24, "volume_Å³": 15.6, "moment_μB": 0.0}, "jump_Å": 2.24, "neighbours_left_behind": 5, "other_atoms_that_moved_over_1_Å": ["Ni 2.2", "Ni 1.9", "Ni 1.4", "Nb 1.0"], "band": [[0.0, 0.0], [0.2, 0.14], [0.5, 0.64], [0.8, 1.23], [1.0, 1.73], [1.4, 1.94], [1.8, 1.75], [2.1, 1.6], [2.2, 1.43], [2.2, 1.12], [2.2, 0.82]], "other_bands'_tops_eV": ["2.30", "2.28 (unfinished)", "2.49 (unfinished)", "2.88 (unfinished)", "3.23 (unfinished)"], "moved_with_spin": false, "rise_in_the_cell's_pressure_from_start_to_top_GPa": 0.24}}, {"cell": 3, "took_the_site_of_a_host_atom": "Ni", "barrier_eV": {"PBEsol": 1.33, "RPBE": 1.23}, "top_over_the_element_eV": {"PBEsol": 1.86, "RPBE": 1.78}, "end_over_start_eV": {"PBEsol": 0.16, "RPBE": 0.15}, "log10_of_the_hop's_rate_per_s": {"100 °C": {"r²SCAN": -5.2, "PBEsol": -5.0, "RPBE": -3.8, "spread": 1.4}, "400 °C": {"r²SCAN": 3.1, "PBEsol": 3.2, "RPBE": 3.9, "spread": 0.8}}, "in_r²SCAN": {"start's_distance_from_the_void_Å": 2.1, "at_the_start": {"neighbours": {"Nb": {"count": 5, "shortest_Å": 2.51, "mean_Å": 2.97}, "Ni": {"count": 8, "shortest_Å": 2.4, "mean_Å": 2.6}}, "charge_e": 0.19, "volume_Å³": 15.0, "moment_μB": 0.0}, "host_atoms_displaced_over_1_Å_at_the_start": {"Ni": 1}, "rise_in_the_cell's_pressure_on_insertion_GPa": 2.46, "estimated_change_at_a_relaxed_volume_eV": {"solution_energy": -0.13, "barrier": -0.04}, "at_the_top": {"neighbours": {"Nb": {"count": 6, "shortest_Å": 2.54, "mean_Å": 3.09}, "Ni": {"count": 7, "shortest_Å": 2.41, "mean_Å": 2.7}}, "charge_e": 0.27, "volume_Å³": 16.3, "moment_μB": 0.0}, "moving_most_across_the_top": "the guest", "at_the_end": {"neighbours": {"Nb": {"count": 5, "shortest_Å": 2.58, "mean_Å": 2.81}, "Ni": {"count": 8, "shortest_Å": 2.49, "mean_Å": 2.62}}, "charge_e": 0.12, "volume_Å³": 15.2, "moment_μB": 0.0}, "jump_Å": 2.8, "neighbours_left_behind": 7, "other_atoms_that_moved_over_1_Å": ["Ni 2.5", "Ni 2.2", "Ni 1.8"], "band": [[0.0, 0.0], [0.6, 0.73], [1.4, 0.6], [1.6, 1.09], [2.0, 1.29], [2.8, 0.7], [2.8, 0.25]], "other_bands'_tops_eV": ["1.29", "1.30", "1.34", "1.34", "2.64 (unfinished)"], "moved_with_spin": false, "rise_in_the_cell's_pressure_from_start_to_top_GPa": 0.33}}, {"cell": 3, "took_the_site_of_a_host_atom": "Ni", "solution_energy_eV": {"r²SCAN": 0.03, "PBEsol": -0.04, "RPBE": -0.03}, "barrier_eV": {"r²SCAN": 2.49, "PBEsol": 2.52, "RPBE": 2.37}, "top_over_the_element_eV": {"r²SCAN": 2.51, "PBEsol": 2.48, "RPBE": 2.34}, "end_over_start_eV": {"r²SCAN": 2.37, "PBEsol": 2.45, "RPBE": 2.23}, "log10_of_the_hop's_rate_per_s": {"100 °C": {"r²SCAN": -20.7, "PBEsol": -21.1, "RPBE": -19.1, "spread": 2.0}, "400 °C": {"r²SCAN": -5.5, "PBEsol": -5.7, "RPBE": -4.6, "spread": 1.1}}, "in_r²SCAN": {"start's_distance_from_the_void_Å": 1.5, "at_the_start": {"neighbours": {"Nb": {"count": 7, "shortest_Å": 2.59, "mean_Å": 2.8}, "Ni": {"count": 7, "shortest_Å": 2.7, "mean_Å": 2.89}}, "charge_e": -0.18, "volume_Å³": 17.0, "moment_μB": 0.0, "atoms_near": "Nb -0.05 -1.75 1.91; Nb -1.62 1.89 0.71; Ni 1.23 0.24 -2.39; Nb 1.92 -1.80 -0.67; Ni -0.07 0.66 2.69; Ni 2.72 0.63 -0.49; Nb -0.59 -1.75 -2.19; Nb -1.25 1.22 -2.31; Ni 2.08 -0.26 2.03; Ni -2.20 -0.29 1.91; Ni -1.98 -2.13 0.29; Nb 1.53 2.17 1.33; Nb 0.93 2.60 -1.19; Ni -2.83 -0.62 -1.32; Ni -0.12 -3.46 -0.36"}, "host_atoms_displaced_over_1_Å_at_the_start": {"Ni": 2}, "rise_in_the_cell's_pressure_on_insertion_GPa": 2.19, "estimated_change_at_a_relaxed_volume_eV": {"solution_energy": -0.1, "barrier": -0.11}, "at_the_top": {"neighbours": {"Nb": {"count": 7, "shortest_Å": 2.68, "mean_Å": 3.02}, "Ni": {"count": 6, "shortest_Å": 2.53, "mean_Å": 2.66}}, "charge_e": -0.01, "volume_Å³": 17.5, "moment_μB": 0.0, "atoms_near": "Ni -2.43 0.56 0.37; Ni 1.92 1.47 -0.77; Ni 0.33 -2.22 1.30; Ni -1.52 -0.89 2.00; Nb -0.68 2.48 -0.75; Nb 0.08 -2.45 -1.19; Nb 2.48 -0.55 0.99; Ni -2.04 -1.85 -0.10; Nb -1.75 -0.11 -2.22; Ni 0.50 0.96 -2.69; Nb 2.30 -0.91 -1.89; Nb 0.53 -0.51 3.41; Nb -0.75 2.70 2.25"}, "moving_most_across_the_top": "the guest", "at_the_end": {"neighbours": {"Nb": {"count": 5, "shortest_Å": 2.53, "mean_Å": 2.73}, "Ni": {"count": 7, "shortest_Å": 2.55, "mean_Å": 2.74}}, "charge_e": -0.03, "volume_Å³": 16.9, "moment_μB": 0.0}, "jump_Å": 2.52, "neighbours_left_behind": 8, "other_atoms_that_moved_over_1_Å": ["Nb 2.1", "Ni 1.3"], "band": [[0.0, 0.0], [0.0, 0.04], [0.1, 0.11], [0.2, 0.54], [0.5, 1.29], [0.8, 1.93], [1.1, 2.25], [1.5, 2.38], [1.7, 2.39], [2.1, 2.43], [2.5, 2.34]], "other_bands'_tops_eV": ["2.65 (unfinished)", "3.74 (unfinished)", "4.14 (unfinished)"], "moved_with_spin": false, "rise_in_the_cell's_pressure_from_start_to_top_GPa": 1.02}}], "run_times": ["a search for paths on the learned potential PET-MAD-S 1.6 (101 atoms): 3,896 s on 16 vCPUs (AMD EPYC).", "r²SCAN relaxations and elastic bands in our DFT code, for a guest in a void, 13 runs (101 atoms): 23 to 120 s each on one H200.", "searches for saddles and their ends with a learned potential, and not DFT, 6 runs (101 atoms): 29 to 113 s each on one shared H100.", "searches for lower electronic states, and single points in r²SCAN, PBEsol and RPBE, in our DFT code, 9 runs (100 to 101 atoms): 40 to 152 s each on one H200.", "a search for paths on the learned potential PET-MAD-S 1.6 (101 atoms): 2,062 s on 4 vCPUs (AMD EPYC).", "r²SCAN relaxation of an element's crystal in our DFT code (1 atoms): 9 s on 8 vCPUs (AMD EPYC).", "PBEsol relaxation of an element's crystal in our DFT code (1 atoms): 7 s on 8 vCPUs (AMD EPYC).", "RPBE relaxation of an element's crystal in our DFT code (1 atoms): 6 s on 8 vCPUs (AMD EPYC)."]}